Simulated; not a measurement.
{"material": "YGa₂ on AlGaN₂(0001)", "family": "contacts to nitride semiconductors", "design": {"semiconductor": "AlGaN2", "face": "(0001)", "contact": "YGa2"}, "name": "YGa₂ on AlGaN₂(0001)", "semiconductor": "AlGaN2", "semiconductor_face": "(0001)", "contact": "YGa2", "contact_structure": "relaxed from COD 1523117", "contact_space_group": "P6/mmm", "spin": "none, so any magnetic order is left out", "terminating_element": null, "segregated_element": null, "method": "Periodic cells of alternating semiconductor and contact, each with two interfaces and its own orientation of the contact, which takes the strain. The learned potential PET-MAD chose each cell's endings and arrangement. Our DFT code then relaxed all but the semiconductor's middle in r²SCAN (PAW, 480 eV). A barrier joins r²SCAN's Fermi level to the bulk's HSE06 band edges through the electrostatic potential in that middle, with spin–orbit coupling in the valence edge. It is the named face's, and the interface energy is the mean of that face's and the opposite one's. The interface energy is against the bulk semiconductor and the strained contact, whose strain energy is the learned potential's, at the chemical potentials given, which are in the middle of any range that is left free, and against the pure element for any added atoms. That with no reservoir has each cell at the potentials that favour it least, of those that the two crystals allow with the difference between the two mixed elements held as given. A relaxation has settled once its forces are under 0.12 eV/Å and the next step promises under 0.03 eV, or once they are under 0.35 eV/Å and two steps have gained under 0.03 eV.", "check_against_measurements": {"summary": "This method failed its comparison with measurements on such contacts. Against published electron barriers of 13 contacts on GaN and AlN, it was 1.16 eV off (root mean square), though studies of n-type and p-type layers differ by more than that among themselves. Within one study, the difference between two contacts was 1.00 eV off, which is worse than the 0.42 eV of predicting none. AlGaN₂, BN, most compounds and interface energies are unchecked. That comparison came before the search was made to favour stoichiometric faces, and a rerun of most of its cases was still worse than predicting none. The calculated gaps of GaN and AlN are 3.15 and 5.61 eV, against a measured 3.43 (Liu et al., MRS Proceedings) and 6.02 (Physical Review B 82, 075208, 2010). So these values are this method's, and aren't known to be a real contact's.", "properties": {}}, "notes": ["across this face the ordered alloy is a stack of pure planes, and each face is tried with only three of its four endings, so which parent compound's layer the contact meets, and a surplus of up to a plane, needn't be a preference", "on this polar face the barrier is rough, as the potential's slope in the semiconductor's middle is followed in a straight line to the face", "every interface is clean and at 0 K; the search lets the outer 3 to 4 Å of each crystal mix, which for a reactive metal can take up most or all of the contact, as that may be only 11 Å thick", "the search is short and can miss the lowest arrangement, and the barriers have no image lowering or band bending", "the k-mesh is shifted to leave out the zone's centre, so states at a band's very edge aren't sampled; a negative barrier means that the Fermi level lies in the band, and its size is rough", "VASP supplied the band edges' small steps from the k-mesh to the true extrema, and the spin–orbit shift", "the two mixed elements' chemical potentials differ as the energies of formation of AlN and GaN do, or as nearly as the contact allows", "in choosing the cells, any more or less N than a stoichiometric face has was priced at whichever end of the semiconductor's range of chemical potentials favours it least", "AlGaN₂ is an ordered crystal, which stands for the alloy with equal parts", "the search could add or remove outer atoms, so the element that meets the contact needn't be the one that usually ends this face"], "caution": "Some of these results are doubtful; see the notes after them.", "electron_barrier_eV": 1.76, "hole_barrier_eV": 2.43, "hse06_band_gap_eV": 4.18, "interface_energy_J_per_m2": 1.12, "interface_energy_with_no_reservoir_J_per_m2": 1.75, "values_are": "means over the cells", "cells_without_a_result": 0, "barrier_standard_error_eV": 0.14, "barrier_standard_error_is": "from the 0.27 eV by which such a contact's cells usually scatter", "chemical_potentials_against_the_elements_eV": {"Al": -2.55, "Ga": -0.59, "N": -0.7, "Y": -1.18}, "cells": [{"contact_face": "(0001)", "contact_strains_percent": [-0.3, -0.3], "area_angstrom2": 60.0, "formula": "Al28Ga57N63Y16", "electron_barrier_eV": 1.59, "hole_barrier_eV": 2.6, "interface_energy_J_per_m2": 0.97, "rough_electron_barrier_at_the_opposite_face_eV": 1.46, "k_mesh": [4, 4, 1], "largest_force_eV_per_angstrom": 0.123, "relaxation_settled": true, "thickest_mixed_layer_angstrom": 0.0, "contact_atoms": 40, "contact_atoms_over_3.6_angstrom_from_the_semiconductors": 31, "structure_from_the_learned_potential": {"lattice_angstrom": [[-1.573, 8.172, 0.0], [-6.291, -5.448, 0.0], [-0.853, 1.91, 37.11]], "species": ["Ga", "Ga", "Ga", "Ga", "Ga", "Ga", "Ga", "Ga", "Y", "Y", "Y", "Y", "N", "N", "N", "N", "N", "N", "N", "Ga", "Ga", "Ga", "Ga", "Ga", "Ga", "Ga", "N", "N", "N", "N", "N", "N", "N", "Al", "Al", "Al", "Al", "Al", "Al", "Al", "N", "N", "N", "N", "N", "N", "N", "Ga", "Ga", "Ga", "Ga", "Ga", "Ga", "Ga", "N", "N", "N", "N", "N", "N", "N", "Al", "Al", "Al", "Al", "Al", "Al", "Al", "N", "N", "N", "N", "N", "N", "N", "Ga", "Ga", "Ga", "Ga", "Ga", "Ga", "Ga", "N", "N", "N", "N", "N", "N", "N", "Al", "Al", "Al", "Al", "Al", "Al", "Al", "N", "N", "N", "N", "N", "N", "N", "Ga", "Ga", "Ga", "Ga", "Ga", "Ga", "Ga", "Al", "Al", "Al", "N", "N", "N", "N", "N", "N", "N", "Al", "Al", "Al", "Al", "Ga", "Ga", "Ga", "Ga", "N", "N", "N", "N", "N", "N", "N", "Ga", "Y", "Y", "Y", "Y", "Ga", "Ga", "Ga", "Ga", "Ga", "Ga", "Ga", "Ga", "Y", "Y", "Y", "Y", "Ga", "Ga", "Ga", "Ga", "Ga", "Ga", "Ga", "Ga", "Y", "Y", "Y", "Y"], "cartesian_positions_angstrom": [[-7.146, -0.412, -14.741], [-3.953, 2.257, -14.74], [-6.284, -4.476, -14.745], [-3.175, -1.781, -14.656], [-3.226, 4.55, -14.41], [-2.336, 0.456, -14.402], [-5.523, -2.18, -14.387], [-6.324, 1.844, -14.393], [-1.603, 2.767, -12.679], [-2.291, 6.75, -12.373], [-5.652, 4.051, -12.369], [-4.706, 0.18, -12.356], [-4.735, 2.764, -10.641], [-6.243, -0.012, -10.622], [-1.609, 8.134, -10.626], [-3.111, 5.522, -10.561], [-3.227, -0.007, -10.561], [-4.674, -2.798, -10.555], [-1.575, 2.727, -10.484], [-6.295, 1.817, -9.891], [-6.284, -3.675, -9.884], [-3.188, 1.827, -9.883], [-1.543, 4.576, -9.88], [-4.733, -1.015, -9.785], [-4.621, 4.574, -9.784], [-1.655, -0.844, -9.776], [-6.291, 1.816, -7.934], [-3.159, 1.815, -7.924], [-6.285, -3.645, -7.924], [-1.566, 4.552, -7.922], [-4.724, -0.928, -7.871], [-4.697, 4.541, -7.871], [-1.586, -0.894, -7.866], [-1.573, 2.724, -7.348], [-6.296, 0.004, -7.315], [-7.857, 2.727, -7.313], [-4.719, 2.716, -7.314], [-4.723, -2.744, -7.297], [-3.16, 0.013, -7.294], [-3.127, 5.452, -7.294], [-4.721, -2.728, -5.424], [-6.293, 0.004, -5.435], [-3.15, 0.004, -5.422], [-4.721, 2.722, -5.435], [0.002, -0.0, -5.434], [-1.574, 2.724, -5.454], [-3.142, 5.449, -5.422], [-6.297, -3.632, -4.755], [-1.57, 4.536, -4.755], [-4.722, -0.908, -4.752], [-6.292, 1.816, -4.751], [-1.572, -0.905, -4.752], [-3.144, 1.822, -4.755], [-4.718, 4.538, -4.752], [-6.291, -3.632, -2.798], [-1.573, 4.54, -2.798], [-4.718, -0.908, -2.798], [-6.291, 1.816, -2.798], [-1.573, -0.908, -2.798], [-3.145, 1.816, -2.798], [-4.718, 4.54, -2.798], [-4.718, -2.724, -2.226], [-6.291, 0.0, -2.226], [-3.145, 0.0, -2.226], [-4.718, 2.724, -2.226], [0.0, 0.0, -2.226], [-1.573, 2.724, -2.226], [-3.145, 5.448, -2.226], [-4.718, -2.724, -0.334], [-6.291, 0.0, -0.334], [-3.145, 0.0, -0.334], [-4.718, 2.724, -0.334], [0.0, 0.0, -0.334], [-1.573, 2.724, -0.334], [-3.145, 5.448, -0.334], [-6.291, -3.632, 0.334], [-1.573, 4.54, 0.334], [-4.718, -0.908, 0.334], [-6.291, 1.816, 0.334], [-1.573, -0.908, 0.334], [-3.145, 1.816, 0.334], [-4.718, 4.54, 0.334], [-6.291, -3.632, 2.3], [-1.573, 4.54, 2.3], [-4.718, -0.908, 2.3], [-6.291, 1.816, 2.3], [-1.573, -0.908, 2.3], [-3.145, 1.816, 2.3], [-4.718, 4.54, 2.3], [-4.718, -2.724, 2.872], [-6.291, 0.0, 2.872], [-3.145, 0.0, 2.872], [-4.718, 2.724, 2.872], [0.0, 0.0, 2.872], [-1.573, 2.724, 2.872], [-3.145, 5.448, 2.872], [-4.723, -2.71, 4.794], [-6.286, 0.002, 4.785], [-3.149, -0.007, 4.799], [-4.729, 2.723, 4.768], [0.003, 0.0, 4.772], [-1.57, 2.726, 4.771], [-3.142, 5.444, 4.77], [-6.295, -3.638, 5.417], [-1.567, 4.542, 5.418], [-4.728, -0.898, 5.433], [-6.296, 1.815, 5.432], [-1.558, -0.916, 5.411], [-3.149, 1.829, 5.396], [-4.717, 4.538, 5.4], [-3.062, 0.046, 7.877], [-4.705, -2.772, 7.92], [-1.553, 8.173, 7.98], [-4.726, 4.525, 7.364], [-6.304, 1.81, 7.405], [-1.574, 4.542, 7.382], [-4.727, -0.882, 7.568], [-1.543, -0.93, 7.398], [-6.286, -3.637, 7.403], [-3.147, 1.833, 7.36], [-3.154, 5.403, 7.931], [-4.734, 2.713, 7.94], [-1.576, 2.736, 7.928], [-6.398, 0.049, 8.052], [-4.689, -0.811, 9.871], [-6.308, -3.6, 10.46], [-1.51, -1.044, 10.357], [-3.197, 1.875, 10.486], [-3.167, 5.356, 9.814], [-4.745, 2.742, 9.811], [-1.596, 2.7, 9.79], [-6.338, 0.001, 10.025], [-4.669, -2.702, 9.894], [-3.033, 0.03, 9.835], [0.019, 0.0, 9.902], [-4.691, 4.497, 10.561], [-1.687, 4.388, 11.226], [-6.198, 1.91, 11.279], [-1.652, 0.734, 12.536], [-4.866, -2.2, 12.529], [-4.655, 4.186, 13.674], [-7.153, -2.588, 14.329], [-6.435, -0.287, 14.257], [-1.749, 6.904, 13.951], [-5.486, -4.455, 14.398], [-4.095, 0.211, 14.005], [-2.551, -1.668, 14.486], [-3.246, 2.434, 14.548], [-4.832, -2.129, 16.334], [-1.633, 0.543, 16.299], [-5.634, 1.913, 16.288], [-2.464, 4.741, 16.267], [-4.032, 0.131, 18.205], [-7.178, -2.594, 18.202], [-4.82, 4.208, 18.153], [-7.957, 1.49, 18.218], [-2.464, -1.693, 18.551], [-5.598, -4.408, 18.562], [-3.248, 2.4, 18.523], [-6.387, -0.329, 18.553], [-4.798, -2.146, 20.463], [-1.676, 0.59, 20.455], [-5.606, 1.942, 20.462], [-2.465, 4.666, 20.425]]}, "structure_relaxed_in_r2scan": {"lattice_angstrom": [[-1.573, 8.172, 0.0], [-6.291, -5.448, 0.0], [-0.833, 1.736, 37.16]], "species": ["Ga", "Ga", "Ga", "Ga", "Ga", "Ga", "Ga", "Ga", "Y", "Y", "Y", "Y", "N", "N", "N", "N", "N", "N", "N", "Ga", "Ga", "Ga", "Ga", "Ga", "Ga", "Ga", "N", "N", "N", "N", "N", "N", "N", "Al", "Al", "Al", "Al", "Al", "Al", "Al", "N", "N", "N", "N", "N", "N", "N", "Ga", "Ga", "Ga", "Ga", "Ga", "Ga", "Ga", "N", "N", "N", "N", "N", "N", "N", "Al", "Al", "Al", "Al", "Al", "Al", "Al", "N", "N", "N", "N", "N", "N", "N", "Ga", "Ga", "Ga", "Ga", "Ga", "Ga", "Ga", "N", "N", "N", "N", "N", "N", "N", "Al", "Al", "Al", "Al", "Al", "Al", "Al", "N", "N", "N", "N", "N", "N", "N", "Ga", "Ga", "Ga", "Ga", "Ga", "Ga", "Ga", "Al", "Al", "Al", "N", "N", "N", "N", "N", "N", "N", "Al", "Al", "Al", "Al", "Ga", "Ga", "Ga", "Ga", "N", "N", "N", "N", "N", "N", "N", "Ga", "Y", "Y", "Y", "Y", "Ga", "Ga", "Ga", "Ga", "Ga", "Ga", "Ga", "Ga", "Y", "Y", "Y", "Y", "Ga", "Ga", "Ga", "Ga", "Ga", "Ga", "Ga", "Ga", "Y", "Y", "Y", "Y"], "cartesian_positions_angstrom": [[-7.128, -0.41, -14.734], [-3.962, 2.28, -14.722], [-6.292, -4.487, -14.688], [-3.172, -1.776, -14.536], [-3.204, 4.558, -14.454], [-2.361, 0.481, -14.474], [-5.526, -2.192, -14.45], [-6.32, 1.841, -14.367], [-1.594, 2.76, -12.68], [-2.324, 6.787, -12.402], [-5.636, 4.072, -12.387], [-4.705, 0.155, -12.382], [-4.735, 2.768, -10.61], [-6.237, -0.017, -10.595], [-1.612, 8.136, -10.596], [-3.114, 5.523, -10.547], [-3.217, -0.006, -10.546], [-4.672, -2.788, -10.536], [-1.575, 2.728, -10.472], [-6.295, 1.815, -9.909], [-6.28, -3.669, -9.895], [-3.187, 1.825, -9.893], [-1.547, 4.578, -9.894], [-4.728, -1.004, -9.79], [-4.625, 4.572, -9.791], [-1.649, -0.849, -9.78], [-6.291, 1.816, -7.916], [-3.159, 1.816, -7.906], [-6.285, -3.643, -7.907], [-1.567, 4.552, -7.907], [-4.722, -0.925, -7.858], [-4.699, 4.541, -7.86], [-1.585, -0.894, -7.854], [-1.572, 2.724, -7.352], [-6.296, 0.005, -7.32], [-7.856, 2.727, -7.318], [-4.72, 2.715, -7.319], [-4.723, -2.742, -7.303], [-3.159, 0.014, -7.298], [-3.128, 5.451, -7.299], [-4.719, -2.729, -5.415], [-6.291, 0.002, -5.425], [-3.148, 0.003, -5.412], [-4.72, 2.722, -5.425], [0.003, -0.001, -5.424], [-1.572, 2.724, -5.443], [-3.141, 5.448, -5.413], [-6.296, -3.633, -4.761], [-1.569, 4.535, -4.761], [-4.721, -0.909, -4.758], [-6.291, 1.815, -4.757], [-1.572, -0.906, -4.758], [-3.143, 1.822, -4.76], [-4.717, 4.538, -4.758], [-6.291, -3.632, -2.798], [-1.573, 4.54, -2.798], [-4.718, -0.908, -2.798], [-6.291, 1.816, -2.798], [-1.573, -0.908, -2.798], [-3.145, 1.816, -2.798], [-4.718, 4.54, -2.798], [-4.718, -2.724, -2.226], [-6.291, 0.0, -2.226], [-3.145, 0.0, -2.226], [-4.718, 2.724, -2.226], [0.0, 0.0, -2.226], [-1.573, 2.724, -2.226], [-3.145, 5.448, -2.226], [-4.718, -2.724, -0.334], [-6.291, 0.0, -0.334], [-3.145, 0.0, -0.334], [-4.718, 2.724, -0.334], [0.0, 0.0, -0.334], [-1.573, 2.724, -0.334], [-3.145, 5.448, -0.334], [-6.291, -3.632, 0.334], [-1.573, 4.54, 0.334], [-4.718, -0.908, 0.334], [-6.291, 1.816, 0.334], [-1.573, -0.908, 0.334], [-3.145, 1.816, 0.334], [-4.718, 4.54, 0.334], [-6.291, -3.632, 2.3], [-1.573, 4.54, 2.3], [-4.718, -0.908, 2.3], [-6.291, 1.816, 2.3], [-1.573, -0.908, 2.3], [-3.145, 1.816, 2.3], [-4.718, 4.54, 2.3], [-4.718, -2.724, 2.872], [-6.291, 0.0, 2.872], [-3.145, 0.0, 2.872], [-4.718, 2.724, 2.872], [0.0, 0.0, 2.872], [-1.573, 2.724, 2.872], [-3.145, 5.448, 2.872], [-4.722, -2.71, 4.774], [-6.285, -0.001, 4.764], [-3.15, -0.006, 4.776], [-4.726, 2.725, 4.759], [0.002, 0.001, 4.761], [-1.568, 2.725, 4.761], [-3.144, 5.444, 4.76], [-6.289, -3.634, 5.431], [-1.566, 4.543, 5.425], [-4.728, -0.899, 5.458], [-6.295, 1.81, 5.433], [-1.564, -0.914, 5.423], [-3.147, 1.824, 5.41], [-4.724, 4.541, 5.418], [-3.089, 0.031, 7.923], [-4.714, -2.736, 7.979], [-1.556, 8.171, 7.983], [-4.74, 4.534, 7.373], [-6.301, 1.805, 7.385], [-1.569, 4.546, 7.374], [-4.728, -0.884, 7.488], [-1.554, -0.925, 7.385], [-6.279, -3.629, 7.395], [-3.144, 1.827, 7.358], [-3.153, 5.407, 7.947], [-4.733, 2.712, 7.953], [-1.575, 2.737, 7.954], [-6.36, 0.034, 8.065], [-4.684, -0.776, 10.158], [-6.344, -3.642, 10.521], [-1.5, -1.067, 10.424], [-3.193, 1.874, 10.543], [-3.162, 5.342, 9.809], [-4.737, 2.733, 9.802], [-1.589, 2.705, 9.796], [-6.342, 0.019, 10.005], [-4.696, -2.678, 9.941], [-3.036, 0.025, 9.837], [0.021, -0.009, 9.856], [-4.692, 4.486, 10.563], [-1.678, 4.394, 11.227], [-6.222, 1.935, 11.266], [-1.693, 0.623, 12.596], [-4.842, -2.397, 12.602], [-4.626, 3.976, 13.763], [-7.129, -2.743, 14.478], [-6.423, -0.437, 14.193], [-1.714, 6.787, 14.025], [-5.478, -4.608, 14.5], [-4.05, -0.016, 14.268], [-2.486, -1.872, 14.554], [-3.218, 2.245, 14.65], [-4.804, -2.307, 16.424], [-1.591, 0.388, 16.41], [-5.623, 1.754, 16.362], [-2.412, 4.564, 16.357], [-4.004, -0.034, 18.516], [-7.144, -2.762, 18.494], [-4.792, 4.044, 18.443], [-7.937, 1.332, 18.428], [-2.437, -1.855, 18.48], [-5.571, -4.576, 18.562], [-3.214, 2.234, 18.375], [-6.365, -0.488, 18.429], [-4.794, -2.291, 20.533], [-1.653, 0.423, 20.527], [-5.562, 1.77, 20.512], [-2.428, 4.498, 20.478]]}}, {"contact_face": "(10-11)", "contact_strains_percent": [0.4, -0.9], "area_angstrom2": 68.5, "formula": "Al32Ga64N72Y16", "electron_barrier_eV": 2.01, "hole_barrier_eV": 2.17, "interface_energy_J_per_m2": 1.13, "rough_electron_barrier_at_the_opposite_face_eV": 1.22, "k_mesh": [4, 4, 1], "largest_force_eV_per_angstrom": 0.102, "relaxation_settled": true, "thickest_mixed_layer_angstrom": 0.0, "contact_atoms": 41, "contact_atoms_over_3.6_angstrom_from_the_semiconductors": 27, "structure_from_the_learned_potential": {"lattice_angstrom": [[-1.573, 8.172, 0.0], [-7.864, -2.724, 0.0], [-0.279, -3.46, 36.186]], "species": ["Ga", "Ga", "Ga", "Y", "Y", "Y", "Ga", "Ga", "Ga", "Ga", "Ga", "Y", "Y", "Y", "N", "N", "N", "N", "N", "N", "N", "N", "Ga", "Ga", "Ga", "Ga", "Ga", "Ga", "Ga", "Ga", "N", "N", "N", "N", "N", "N", "N", "N", "Al", "Al", "Al", "Al", "Al", "Al", "Al", "Al", "N", "N", "N", "N", "N", "N", "N", "N", "Ga", "Ga", "Ga", "Ga", "Ga", "Ga", "Ga", "Ga", "N", "N", "N", "N", "N", "N", "N", "N", "Al", "Al", "Al", "Al", "Al", "Al", "Al", "Al", "N", "N", "N", "N", "N", "N", "N", "N", "Ga", "Ga", "Ga", "Ga", "Ga", "Ga", "Ga", "Ga", "N", "N", "N", "N", "N", "N", "N", "N", "Al", "Al", "Al", "Al", "Al", "Al", "Al", "Al", "N", "N", "N", "N", "N", "N", "N", "N", "Ga", "Ga", "Ga", "Ga", "Ga", "Ga", "Ga", "Ga", "Al", "Al", "N", "N", "N", "N", "N", "N", "N", "N", "Al", "Al", "Al", "Al", "Al", "Al", "N", "N", "Ga", "N", "Ga", "N", "N", "N", "Ga", "Ga", "Ga", "Ga", "Y", "N", "N", "Ga", "Ga", "Ga", "Y", "Y", "Ga", "Ga", "Y", "Ga", "Ga", "Ga", "Ga", "Y", "Y", "Y", "Ga", "Ga", "Ga", "Ga", "Ga", "Ga", "Y", "Y", "Y", "Ga", "Ga", "Ga"], "cartesian_positions_angstrom": [[-6.816, -2.058, -15.344], [-4.779, 1.484, -15.34], [-2.943, 5.334, -15.133], [-2.025, 0.27, -14.99], [-5.966, 4.344, -14.995], [-7.891, 0.92, -14.927], [-4.797, -0.862, -14.414], [-3.254, 3.108, -14.174], [-9.028, 3.984, -14.17], [-1.363, 2.795, -12.504], [-7.831, 2.478, -12.501], [-4.784, 1.253, -12.234], [-6.636, -1.916, -12.238], [-4.485, 6.213, -12.165], [-6.282, 5.481, -10.702], [-3.172, -0.027, -10.702], [-6.252, -0.025, -10.654], [-1.582, 2.736, -10.529], [-7.88, 2.722, -10.533], [-3.212, 5.484, -10.517], [-4.74, 2.647, -10.484], [-7.81, -2.668, -10.485], [-1.64, 4.578, -9.904], [-4.747, 4.457, -9.848], [-3.089, 7.33, -9.851], [-3.112, 1.79, -9.841], [-7.826, 4.523, -9.847], [-4.709, -0.915, -9.821], [-6.347, 1.784, -9.806], [-7.865, -0.844, -9.804], [-1.582, 4.544, -7.93], [-4.733, 4.53, -7.912], [-3.145, 7.282, -7.913], [-3.134, 1.803, -7.906], [-7.846, 4.535, -7.91], [-4.712, -0.912, -7.902], [-6.306, 1.799, -7.883], [-7.857, -0.887, -7.882], [-3.151, 5.451, -7.337], [-4.72, 2.713, -7.318], [-7.855, -2.719, -7.319], [-1.575, 2.74, -7.306], [-7.88, 2.718, -7.308], [-6.286, 5.439, -7.3], [-3.136, -0.001, -7.299], [-6.286, -0.003, -7.284], [-6.287, -0.002, -5.419], [-7.869, 2.725, -5.433], [-3.146, -0.001, -5.429], [-4.719, 2.722, -5.44], [-6.291, 5.449, -5.429], [0.001, 0.001, -5.441], [-1.576, 2.728, -5.432], [-3.149, 5.45, -5.451], [-7.867, -0.908, -4.75], [-1.579, 4.544, -4.752], [-4.715, -0.909, -4.744], [-6.293, 1.819, -4.75], [-7.865, 4.541, -4.751], [-3.143, 7.262, -4.754], [-3.147, 1.817, -4.75], [-4.715, 4.539, -4.754], [-7.864, -0.908, -2.798], [-1.573, 4.54, -2.798], [-4.718, -0.908, -2.798], [-6.291, 1.816, -2.798], [-7.864, 4.54, -2.798], [-3.145, 7.264, -2.798], [-3.145, 1.816, -2.798], [-4.718, 4.54, -2.798], [-6.291, 0.0, -2.226], [-7.864, 2.724, -2.226], [-3.145, 0.0, -2.226], [-4.718, 2.724, -2.226], [-6.291, 5.448, -2.226], [0.0, 0.0, -2.226], [-1.573, 2.724, -2.226], [-3.145, 5.448, -2.226], [-6.291, 0.0, -0.334], [-7.864, 2.724, -0.334], [-3.145, 0.0, -0.334], [-4.718, 2.724, -0.334], [-6.291, 5.448, -0.334], [0.0, 0.0, -0.334], [-1.573, 2.724, -0.334], [-3.145, 5.448, -0.334], [-7.864, -0.908, 0.334], [-1.573, 4.54, 0.334], [-4.718, -0.908, 0.334], [-6.291, 1.816, 0.334], [-7.864, 4.54, 0.334], [-3.145, 7.264, 0.334], [-3.145, 1.816, 0.334], [-4.718, 4.54, 0.334], [-7.864, -0.908, 2.3], [-1.573, 4.54, 2.3], [-4.718, -0.908, 2.3], [-6.291, 1.816, 2.3], [-7.864, 4.54, 2.3], [-3.145, 7.264, 2.3], [-3.145, 1.816, 2.3], [-4.718, 4.54, 2.3], [-6.291, 0.0, 2.872], [-7.864, 2.724, 2.872], [-3.145, 0.0, 2.872], [-4.718, 2.724, 2.872], [-6.291, 5.448, 2.872], [0.0, 0.0, 2.872], [-1.573, 2.724, 2.872], [-3.145, 5.448, 2.872], [-6.291, 0.0, 4.773], [-7.868, 2.731, 4.768], [-3.144, 0.002, 4.771], [-4.718, 2.724, 4.776], [-6.298, 5.448, 4.769], [0.007, -0.004, 4.771], [-1.573, 2.723, 4.771], [-3.145, 5.448, 4.772], [-7.865, -0.913, 5.422], [-1.568, 4.539, 5.423], [-4.714, -0.91, 5.422], [-6.301, 1.82, 5.415], [-7.862, 4.54, 5.442], [-3.141, 7.269, 5.422], [-3.142, 1.816, 5.432], [-4.725, 4.548, 5.416], [-6.292, 5.456, 7.988], [-7.871, 2.723, 7.989], [-1.562, 4.542, 7.395], [-4.714, -0.917, 7.392], [-7.864, -0.919, 7.389], [-3.135, 7.27, 7.389], [-7.854, 4.536, 7.438], [-3.145, 1.815, 7.414], [-6.309, 1.819, 7.389], [-4.73, 4.555, 7.389], [-6.291, -0.005, 7.91], [-3.141, 5.451, 7.911], [-4.732, 2.733, 7.908], [-3.141, -0.014, 7.969], [-1.56, 2.727, 7.97], [-9.434, 5.447, 7.978], [-6.27, 0.004, 9.795], [-3.139, 5.429, 9.797], [-4.698, 4.555, 10.479], [-4.84, 2.794, 9.78], [-6.295, 1.791, 10.475], [-3.145, -0.105, 9.85], [-1.483, 2.776, 9.852], [-9.427, 5.442, 9.888], [-7.824, -0.892, 10.554], [-3.14, 7.222, 10.556], [-4.751, -0.871, 10.571], [-1.624, 4.549, 10.575], [-3.226, 1.861, 10.857], [-7.886, 2.736, 9.982], [-6.314, 5.46, 9.978], [-7.89, 4.555, 10.665], [-6.745, -0.941, 12.89], [-2.558, 6.307, 12.889], [-7.644, 1.882, 13.293], [-5.448, 5.673, 13.29], [-2.897, 3.847, 13.208], [-4.792, 0.579, 13.205], [-1.576, 0.91, 13.512], [-8.332, 4.808, 13.413], [-1.53, 3.295, 15.428], [-3.616, -0.316, 15.421], [-7.135, 4.123, 15.444], [-4.459, 2.578, 15.767], [-2.353, 6.192, 15.839], [-6.54, -1.062, 15.838], [-1.752, 1.013, 16.374], [-5.368, 5.571, 16.3], [-7.503, 1.868, 16.3], [-4.061, 4.791, 18.171], [-6.169, 1.132, 18.169], [-0.364, 0.216, 18.157], [-7.062, 4.081, 18.573], [-1.346, 3.132, 18.678], [-3.38, -0.39, 18.678], [-4.341, 2.515, 18.968], [-6.414, -1.157, 18.983], [-2.2, 6.144, 18.985]]}, "structure_relaxed_in_r2scan": {"lattice_angstrom": [[-1.573, 8.172, 0.0], [-7.864, -2.724, 0.0], [-0.183, -3.524, 36.182]], "species": ["Ga", "Ga", "Ga", "Y", "Y", "Y", "Ga", "Ga", "Ga", "Ga", "Ga", "Y", "Y", "Y", "N", "N", "N", "N", "N", "N", "N", "N", "Ga", "Ga", "Ga", "Ga", "Ga", "Ga", "Ga", "Ga", "N", "N", "N", "N", "N", "N", "N", "N", "Al", "Al", "Al", "Al", "Al", "Al", "Al", "Al", "N", "N", "N", "N", "N", "N", "N", "N", "Ga", "Ga", "Ga", "Ga", "Ga", "Ga", "Ga", "Ga", "N", "N", "N", "N", "N", "N", "N", "N", "Al", "Al", "Al", "Al", "Al", "Al", "Al", "Al", "N", "N", "N", "N", "N", "N", "N", "N", "Ga", "Ga", "Ga", "Ga", "Ga", "Ga", "Ga", "Ga", "N", "N", "N", "N", "N", "N", "N", "N", "Al", "Al", "Al", "Al", "Al", "Al", "Al", "Al", "N", "N", "N", "N", "N", "N", "N", "N", "Ga", "Ga", "Ga", "Ga", "Ga", "Ga", "Ga", "Ga", "Al", "Al", "N", "N", "N", "N", "N", "N", "N", "N", "Al", "Al", "Al", "Al", "Al", "Al", "N", "N", "Ga", "N", "Ga", "N", "N", "N", "Ga", "Ga", "Ga", "Ga", "Y", "N", "N", "Ga", "Ga", "Ga", "Y", "Y", "Ga", "Ga", "Y", "Ga", "Ga", "Ga", "Ga", "Y", "Y", "Y", "Ga", "Ga", "Ga", "Ga", "Ga", "Ga", "Y", "Y", "Y", "Ga", "Ga", "Ga"], "cartesian_positions_angstrom": [[-6.831, -2.073, -15.385], [-4.766, 1.506, -15.384], [-2.858, 5.284, -15.222], [-2.062, 0.284, -14.994], [-5.992, 4.371, -14.997], [-7.912, 0.937, -14.902], [-4.862, -0.824, -14.414], [-3.333, 3.185, -14.076], [-9.14, 4.019, -14.076], [-1.348, 2.735, -12.521], [-7.764, 2.52, -12.52], [-4.831, 1.299, -12.273], [-6.688, -1.913, -12.274], [-4.44, 6.194, -12.216], [-6.274, 5.471, -10.677], [-3.157, -0.026, -10.676], [-6.249, -0.024, -10.606], [-1.576, 2.735, -10.532], [-7.875, 2.721, -10.532], [-3.209, 5.485, -10.501], [-4.743, 2.65, -10.451], [-7.811, -2.666, -10.451], [-1.631, 4.573, -9.927], [-4.75, 4.466, -9.86], [-3.097, 7.329, -9.86], [-3.111, 1.79, -9.863], [-7.824, 4.523, -9.864], [-4.697, -0.92, -9.845], [-6.349, 1.781, -9.807], [-7.863, -0.841, -9.807], [-1.582, 4.545, -7.922], [-4.733, 4.531, -7.899], [-3.145, 7.28, -7.899], [-3.132, 1.801, -7.898], [-7.844, 4.535, -7.899], [-4.708, -0.914, -7.889], [-6.306, 1.798, -7.868], [-7.856, -0.886, -7.868], [-3.15, 5.45, -7.345], [-4.717, 2.712, -7.329], [-7.853, -2.719, -7.329], [-1.576, 2.74, -7.313], [-7.88, 2.718, -7.313], [-6.286, 5.44, -7.302], [-3.136, -0.001, -7.302], [-6.282, -0.006, -7.288], [-6.285, -0.004, -5.408], [-7.867, 2.723, -5.422], [-3.143, -0.002, -5.416], [-4.717, 2.72, -5.432], [-6.289, 5.446, -5.416], [0.004, 0.0, -5.433], [-1.574, 2.727, -5.422], [-3.148, 5.449, -5.441], [-7.865, -0.909, -4.756], [-1.578, 4.543, -4.758], [-4.713, -0.912, -4.748], [-6.291, 1.818, -4.756], [-7.864, 4.539, -4.756], [-3.14, 7.261, -4.76], [-3.145, 1.816, -4.756], [-4.713, 4.536, -4.76], [-7.864, -0.908, -2.798], [-1.573, 4.54, -2.798], [-4.718, -0.908, -2.798], [-6.291, 1.816, -2.798], [-7.864, 4.54, -2.798], [-3.145, 7.264, -2.798], [-3.145, 1.816, -2.798], [-4.718, 4.54, -2.798], [-6.291, 0.0, -2.226], [-7.864, 2.724, -2.226], [-3.145, 0.0, -2.226], [-4.718, 2.724, -2.226], [-6.291, 5.448, -2.226], [0.0, 0.0, -2.226], [-1.573, 2.724, -2.226], [-3.145, 5.448, -2.226], [-6.291, 0.0, -0.334], [-7.864, 2.724, -0.334], [-3.145, 0.0, -0.334], [-4.718, 2.724, -0.334], [-6.291, 5.448, -0.334], [0.0, 0.0, -0.334], [-1.573, 2.724, -0.334], [-3.145, 5.448, -0.334], [-7.864, -0.908, 0.334], [-1.573, 4.54, 0.334], [-4.718, -0.908, 0.334], [-6.291, 1.816, 0.334], [-7.864, 4.54, 0.334], [-3.145, 7.264, 0.334], [-3.145, 1.816, 0.334], [-4.718, 4.54, 0.334], [-7.864, -0.908, 2.3], [-1.573, 4.54, 2.3], [-4.718, -0.908, 2.3], [-6.291, 1.816, 2.3], [-7.864, 4.54, 2.3], [-3.145, 7.264, 2.3], [-3.145, 1.816, 2.3], [-4.718, 4.54, 2.3], [-6.291, 0.0, 2.872], [-7.864, 2.724, 2.872], [-3.145, 0.0, 2.872], [-4.718, 2.724, 2.872], [-6.291, 5.448, 2.872], [0.0, 0.0, 2.872], [-1.573, 2.724, 2.872], [-3.145, 5.448, 2.872], [-6.293, -0.002, 4.763], [-7.868, 2.733, 4.76], [-3.146, -0.001, 4.762], [-4.722, 2.726, 4.766], [-6.301, 5.448, 4.76], [0.006, -0.004, 4.765], [-1.573, 2.724, 4.762], [-3.145, 5.451, 4.764], [-7.867, -0.914, 5.429], [-1.569, 4.541, 5.427], [-4.718, -0.912, 5.428], [-6.304, 1.818, 5.417], [-7.862, 4.539, 5.45], [-3.142, 7.27, 5.429], [-3.145, 1.815, 5.427], [-4.727, 4.551, 5.416], [-6.293, 5.459, 8.009], [-7.874, 2.719, 8.009], [-1.571, 4.545, 7.385], [-4.72, -0.912, 7.387], [-7.866, -0.919, 7.385], [-3.137, 7.271, 7.385], [-7.858, 4.535, 7.433], [-3.151, 1.82, 7.39], [-6.32, 1.82, 7.371], [-4.736, 4.564, 7.37], [-6.294, 0.004, 7.933], [-3.151, 5.449, 7.933], [-4.743, 2.739, 7.903], [-3.145, -0.006, 7.968], [-1.567, 2.728, 7.968], [-9.436, 5.448, 7.995], [-6.277, 0.021, 9.804], [-3.156, 5.427, 9.804], [-4.715, 4.542, 10.566], [-4.851, 2.802, 9.742], [-6.289, 1.812, 10.564], [-3.146, -0.082, 9.838], [-1.501, 2.766, 9.839], [-9.437, 5.449, 9.896], [-7.832, -0.876, 10.558], [-3.157, 7.222, 10.558], [-4.754, -0.857, 10.577], [-1.634, 4.546, 10.577], [-3.266, 1.887, 10.856], [-7.904, 2.742, 9.964], [-6.326, 5.476, 9.964], [-7.891, 4.557, 10.682], [-6.804, -0.911, 12.911], [-2.611, 6.347, 12.91], [-7.649, 1.924, 13.248], [-5.487, 5.663, 13.25], [-2.881, 3.881, 13.191], [-4.804, 0.555, 13.188], [-1.643, 0.949, 13.504], [-8.362, 4.829, 13.379], [-1.417, 3.267, 15.387], [-3.538, -0.402, 15.387], [-7.103, 4.102, 15.413], [-4.405, 2.546, 15.805], [-2.319, 6.18, 15.837], [-6.511, -1.08, 15.837], [-1.752, 1.013, 16.392], [-5.338, 5.524, 16.302], [-7.45, 1.864, 16.302], [-3.974, 4.733, 18.134], [-6.081, 1.078, 18.132], [-0.302, 0.177, 18.112], [-7.015, 4.052, 18.543], [-1.287, 3.114, 18.662], [-3.338, -0.439, 18.662], [-4.315, 2.494, 19.016], [-6.411, -1.178, 19.016], [-2.183, 6.145, 19.016]]}}, {"contact_face": "(11-20)", "contact_strains_percent": [0.6, -0.3], "area_angstrom2": 60.0, "formula": "Al28Ga59N65Y15", "electron_barrier_eV": 1.83, "hole_barrier_eV": 2.35, "interface_energy_J_per_m2": 1.03, "rough_electron_barrier_at_the_opposite_face_eV": 1.49, "k_mesh": [4, 4, 1], "largest_force_eV_per_angstrom": 0.08, "relaxation_settled": true, "thickest_mixed_layer_angstrom": 0.8, "contact_atoms": 39, "contact_atoms_over_3.6_angstrom_from_the_semiconductors": 24, "structure_from_the_learned_potential": {"lattice_angstrom": [[-1.573, 8.172, 0.0], [-6.291, -5.448, 0.0], [3.113, -0.878, 37.979]], "species": ["Y", "Ga", "Ga", "Ga", "Ga", "Ga", "N", "Y", "Y", "Y", "Y", "N", "N", "N", "N", "N", "N", "N", "Ga", "Ga", "Ga", "Ga", "Ga", "Ga", "Ga", "N", "N", "N", "N", "N", "N", "N", "Al", "Al", "Al", "Al", "Al", "Al", "Al", "N", "N", "N", "N", "N", "N", "N", "Ga", "Ga", "Ga", "Ga", "Ga", "Ga", "Ga", "N", "N", "N", "N", "N", "N", "N", "Al", "Al", "Al", "Al", "Al", "Al", "Al", "N", "N", "N", "N", "N", "N", "N", "Ga", "Ga", "Ga", "Ga", "Ga", "Ga", "Ga", "N", "N", "N", "N", "N", "N", "N", "Al", "Al", "Al", "Al", "Al", "Al", "Al", "N", "N", "N", "N", "N", "N", "N", "Ga", "Ga", "Ga", "Ga", "Ga", "Ga", "Ga", "Al", "N", "N", "N", "N", "N", "N", "N", "Al", "Al", "Al", "Al", "Al", "Al", "N", "Ga", "N", "N", "N", "N", "Ga", "N", "Ga", "Ga", "Ga", "Ga", "Ga", "N", "N", "Ga", "Ga", "Y", "Ga", "Y", "Y", "Ga", "Y", "Ga", "Ga", "Ga", "Y", "Y", "Ga", "Ga", "Ga", "Ga", "Y", "Y", "Ga", "Ga", "Ga", "Ga", "Y", "Y", "Ga", "Ga", "Ga", "Ga"], "cartesian_positions_angstrom": [[-2.367, 6.964, -15.032], [-1.141, 2.91, -15.003], [-5.98, -0.211, -14.531], [-5.228, -4.136, -14.476], [-3.661, 0.924, -14.471], [-4.189, 3.789, -14.404], [-1.359, -1.37, -12.998], [-3.504, -1.764, -12.462], [-5.756, 1.994, -12.448], [-1.979, 4.812, -12.386], [-1.367, 0.828, -12.252], [-3.096, -0.036, -10.715], [-1.567, 2.729, -10.672], [-4.645, -2.656, -10.59], [-6.267, -5.406, -10.581], [-6.385, 0.055, -10.628], [-4.793, 2.662, -10.513], [-3.132, 5.35, -10.475], [-3.164, 1.814, -9.928], [-6.208, -3.556, -9.898], [-1.547, -0.982, -9.871], [-4.734, 4.488, -9.86], [-4.765, -0.833, -9.911], [-6.373, 1.801, -9.722], [-1.542, 4.474, -9.714], [-3.138, 1.81, -7.953], [-6.284, -3.618, -7.933], [-1.568, -0.912, -7.92], [-4.725, -0.882, -7.944], [-4.724, 4.529, -7.899], [-6.308, 1.81, -7.83], [-1.559, 4.524, -7.827], [-3.144, 0.003, -7.343], [-3.16, 5.446, -7.308], [-4.713, -2.713, -7.336], [-4.706, 2.723, -7.313], [-0.016, 0.019, -7.304], [-1.571, 2.695, -7.304], [-6.278, -0.005, -7.266], [-4.72, -2.718, -5.447], [-6.288, -0.003, -5.404], [-3.147, -0.0, -5.454], [-4.713, 2.722, -5.432], [-0.006, 0.009, -5.428], [-1.577, 2.714, -5.429], [-3.148, 5.452, -5.43], [-6.288, -3.626, -4.751], [-1.578, 4.536, -4.752], [-4.711, -0.91, -4.75], [-6.292, 1.822, -4.752], [-1.577, -0.904, -4.754], [-3.148, 1.809, -4.751], [-4.721, 4.541, -4.758], [-6.291, -3.632, -2.798], [-1.573, 4.54, -2.798], [-4.718, -0.908, -2.798], [-6.291, 1.816, -2.798], [-1.573, -0.908, -2.798], [-3.145, 1.816, -2.798], [-4.718, 4.54, -2.798], [-4.718, -2.724, -2.226], [-6.291, 0.0, -2.226], [-3.145, 0.0, -2.226], [-4.718, 2.724, -2.226], [0.0, 0.0, -2.226], [-1.573, 2.724, -2.226], [-3.145, 5.448, -2.226], [-4.718, -2.724, -0.334], [-6.291, 0.0, -0.334], [-3.145, 0.0, -0.334], [-4.718, 2.724, -0.334], [0.0, 0.0, -0.334], [-1.573, 2.724, -0.334], [-3.145, 5.448, -0.334], [-6.291, -3.632, 0.334], [-1.573, 4.54, 0.334], [-4.718, -0.908, 0.334], [-6.291, 1.816, 0.334], [-1.573, -0.908, 0.334], [-3.145, 1.816, 0.334], [-4.718, 4.54, 0.334], [-6.291, -3.632, 2.3], [-1.573, 4.54, 2.3], [-4.718, -0.908, 2.3], [-6.291, 1.816, 2.3], [-1.573, -0.908, 2.3], [-3.145, 1.816, 2.3], [-4.718, 4.54, 2.3], [-4.718, -2.724, 2.872], [-6.291, 0.0, 2.872], [-3.145, 0.0, 2.872], [-4.718, 2.724, 2.872], [0.0, 0.0, 2.872], [-1.573, 2.724, 2.872], [-3.145, 5.448, 2.872], [-4.715, -2.721, 4.768], [-6.293, -0.009, 4.774], [-3.146, -0.005, 4.769], [-4.715, 2.727, 4.777], [-0.014, 0.004, 4.773], [-1.576, 2.728, 4.772], [-3.143, 5.452, 4.77], [-6.288, -3.622, 5.419], [-1.582, 4.54, 5.434], [-4.713, -0.908, 5.43], [-6.299, 1.814, 5.396], [-1.582, -0.912, 5.44], [-3.139, 1.805, 5.421], [-4.713, 4.553, 5.422], [-3.153, -0.009, 8.009], [-6.304, 1.814, 7.356], [-6.28, -3.616, 7.388], [-4.705, 4.562, 7.398], [-1.584, 4.535, 7.42], [-1.586, -0.916, 7.434], [-3.139, 1.793, 7.398], [-4.708, -0.909, 7.408], [-4.724, 2.73, 7.861], [-1.571, 2.709, 7.959], [-0.005, 0.015, 7.913], [-6.286, -0.002, 7.922], [-4.71, -2.718, 7.975], [-3.14, 5.447, 8.018], [-4.754, 2.745, 9.722], [-3.241, 1.874, 10.491], [-1.58, 2.677, 9.868], [-6.299, -5.414, 9.793], [-6.271, 0.008, 9.809], [-4.704, -2.716, 9.896], [-4.778, -0.922, 10.651], [-3.126, 5.441, 10.002], [-6.3, 1.822, 10.366], [-1.488, 4.49, 10.564], [-4.748, 4.493, 10.577], [-6.262, -3.637, 10.561], [-1.51, -0.863, 10.629], [-3.171, -0.011, 9.993], [0.068, 1.716, 12.547], [-4.642, 2.848, 12.624], [-1.038, 7.787, 12.753], [-2.029, 1.207, 13.193], [-0.104, 3.997, 12.722], [-2.961, 5.396, 13.058], [-4.988, -3.465, 14.576], [-2.982, -1.118, 14.86], [-5.581, 0.606, 14.975], [-3.717, 3.109, 14.938], [-1.313, 3.7, 14.956], [-0.522, -0.618, 15.043], [-2.123, 1.273, 17.009], [-2.854, 5.367, 17.06], [-0.889, 7.806, 17.094], [-0.123, 3.74, 17.067], [-4.866, 2.94, 17.04], [-4.064, -1.192, 17.024], [-5.629, 0.593, 19.178], [-4.854, -3.489, 19.134], [-2.858, -1.115, 19.109], [-3.666, 3.145, 19.112], [-0.538, -0.453, 19.168], [-1.289, 3.551, 19.178], [-2.827, 5.378, 21.247], [-2.2, 1.258, 21.117], [-0.164, 3.666, 21.345], [-0.973, 7.919, 21.304], [-3.995, -1.288, 21.231], [-4.796, 2.972, 21.235]]}, "structure_relaxed_in_r2scan": {"lattice_angstrom": [[-1.573, 8.172, 0.0], [-6.291, -5.448, 0.0], [3.272, -0.983, 38.038]], "species": ["Y", "Ga", "Ga", "Ga", "Ga", "Ga", "N", "Y", "Y", "Y", "Y", "N", "N", "N", "N", "N", "N", "N", "Ga", "Ga", "Ga", "Ga", "Ga", "Ga", "Ga", "N", "N", "N", "N", "N", "N", "N", "Al", "Al", "Al", "Al", "Al", "Al", "Al", "N", "N", "N", "N", "N", "N", "N", "Ga", "Ga", "Ga", "Ga", "Ga", "Ga", "Ga", "N", "N", "N", "N", "N", "N", "N", "Al", "Al", "Al", "Al", "Al", "Al", "Al", "N", "N", "N", "N", "N", "N", "N", "Ga", "Ga", "Ga", "Ga", "Ga", "Ga", "Ga", "N", "N", "N", "N", "N", "N", "N", "Al", "Al", "Al", "Al", "Al", "Al", "Al", "N", "N", "N", "N", "N", "N", "N", "Ga", "Ga", "Ga", "Ga", "Ga", "Ga", "Ga", "Al", "N", "N", "N", "N", "N", "N", "N", "Al", "Al", "Al", "Al", "Al", "Al", "N", "Ga", "N", "N", "N", "N", "Ga", "N", "Ga", "Ga", "Ga", "Ga", "Ga", "N", "N", "Ga", "Ga", "Y", "Ga", "Y", "Y", "Ga", "Y", "Ga", "Ga", "Ga", "Y", "Y", "Ga", "Ga", "Ga", "Ga", "Y", "Y", "Ga", "Ga", "Ga", "Ga", "Y", "Y", "Ga", "Ga", "Ga", "Ga"], "cartesian_positions_angstrom": [[-2.452, 7.097, -15.052], [-1.055, 3.156, -14.987], [-6.071, 0.002, -14.577], [-5.299, -3.997, -14.453], [-3.731, 0.903, -14.504], [-4.009, 3.737, -14.437], [-1.48, -1.339, -13.01], [-3.624, -1.713, -12.538], [-5.72, 2.172, -12.503], [-1.974, 4.952, -12.392], [-1.433, 0.859, -12.259], [-3.104, -0.028, -10.67], [-1.571, 2.718, -10.638], [-4.646, -2.652, -10.592], [-6.268, -5.404, -10.596], [-6.376, 0.034, -10.593], [-4.791, 2.67, -10.496], [-3.107, 5.362, -10.436], [-3.17, 1.817, -9.917], [-6.209, -3.563, -9.912], [-1.548, -0.968, -9.882], [-4.725, 4.505, -9.879], [-4.76, -0.838, -9.904], [-6.37, 1.79, -9.753], [-1.535, 4.461, -9.72], [-3.142, 1.809, -7.928], [-6.28, -3.622, -7.926], [-1.566, -0.909, -7.91], [-4.721, -0.888, -7.924], [-4.723, 4.531, -7.89], [-6.308, 1.808, -7.836], [-1.556, 4.518, -7.818], [-3.142, 0.0, -7.341], [-3.156, 5.444, -7.321], [-4.711, -2.717, -7.338], [-4.712, 2.724, -7.321], [-0.012, 0.016, -7.313], [-1.569, 2.692, -7.307], [-6.279, -0.006, -7.276], [-4.718, -2.721, -5.437], [-6.286, -0.004, -5.4], [-3.145, -0.004, -5.44], [-4.713, 2.719, -5.426], [-0.003, 0.005, -5.423], [-1.574, 2.711, -5.42], [-3.145, 5.449, -5.426], [-6.286, -3.63, -4.755], [-1.576, 4.533, -4.758], [-4.71, -0.912, -4.754], [-6.291, 1.819, -4.758], [-1.574, -0.908, -4.76], [-3.147, 1.807, -4.756], [-4.719, 4.539, -4.764], [-6.291, -3.632, -2.798], [-1.573, 4.54, -2.798], [-4.718, -0.908, -2.798], [-6.291, 1.816, -2.798], [-1.573, -0.908, -2.798], [-3.145, 1.816, -2.798], [-4.718, 4.54, -2.798], [-4.718, -2.724, -2.226], [-6.291, 0.0, -2.226], [-3.145, 0.0, -2.226], [-4.718, 2.724, -2.226], [0.0, 0.0, -2.226], [-1.573, 2.724, -2.226], [-3.145, 5.448, -2.226], [-4.718, -2.724, -0.334], [-6.291, 0.0, -0.334], [-3.145, 0.0, -0.334], [-4.718, 2.724, -0.334], [0.0, 0.0, -0.334], [-1.573, 2.724, -0.334], [-3.145, 5.448, -0.334], [-6.291, -3.632, 0.334], [-1.573, 4.54, 0.334], [-4.718, -0.908, 0.334], [-6.291, 1.816, 0.334], [-1.573, -0.908, 0.334], [-3.145, 1.816, 0.334], [-4.718, 4.54, 0.334], [-6.291, -3.632, 2.3], [-1.573, 4.54, 2.3], [-4.718, -0.908, 2.3], [-6.291, 1.816, 2.3], [-1.573, -0.908, 2.3], [-3.145, 1.816, 2.3], [-4.718, 4.54, 2.3], [-4.718, -2.724, 2.872], [-6.291, 0.0, 2.872], [-3.145, 0.0, 2.872], [-4.718, 2.724, 2.872], [0.0, 0.0, 2.872], [-1.573, 2.724, 2.872], [-3.145, 5.448, 2.872], [-4.72, -2.728, 4.762], [-6.302, -0.012, 4.765], [-3.153, -0.007, 4.763], [-4.722, 2.725, 4.768], [-0.021, -0.0, 4.765], [-1.582, 2.723, 4.765], [-3.15, 5.448, 4.763], [-6.296, -3.627, 5.424], [-1.59, 4.535, 5.439], [-4.722, -0.913, 5.43], [-6.306, 1.812, 5.403], [-1.591, -0.918, 5.444], [-3.15, 1.804, 5.428], [-4.718, 4.548, 5.434], [-3.174, -0.011, 8.008], [-6.322, 1.809, 7.349], [-6.298, -3.624, 7.381], [-4.713, 4.552, 7.398], [-1.6, 4.528, 7.41], [-1.606, -0.925, 7.416], [-3.161, 1.797, 7.39], [-4.728, -0.918, 7.39], [-4.748, 2.721, 7.9], [-1.592, 2.703, 7.972], [-0.028, 0.002, 7.925], [-6.303, -0.006, 7.929], [-4.72, -2.728, 7.979], [-3.15, 5.444, 8.041], [-4.798, 2.727, 9.754], [-3.271, 1.856, 10.529], [-1.595, 2.661, 9.869], [-6.34, -5.435, 9.789], [-6.297, -0.003, 9.798], [-4.699, -2.738, 9.879], [-4.786, -0.931, 10.614], [-3.123, 5.439, 10.007], [-6.358, 1.796, 10.426], [-1.491, 4.463, 10.578], [-4.739, 4.486, 10.606], [-6.262, -3.662, 10.529], [-1.577, -0.848, 10.666], [-3.207, -0.009, 9.938], [0.152, 1.77, 12.521], [-4.499, 2.904, 12.682], [-0.812, 7.914, 12.797], [-1.904, 1.248, 13.169], [0.036, 3.89, 12.701], [-2.846, 5.466, 13.038], [-4.83, -3.47, 14.743], [-2.903, -1.054, 14.816], [-5.485, 0.669, 15.008], [-3.552, 3.146, 14.976], [-1.165, 3.767, 14.966], [-0.414, -0.601, 15.029], [-2.002, 1.313, 17.025], [-2.754, 5.409, 17.062], [-0.812, 7.943, 17.083], [0.0, 3.843, 17.094], [-4.749, 2.916, 17.052], [-3.921, -1.196, 17.017], [-5.536, 0.632, 19.228], [-4.751, -3.431, 19.127], [-2.757, -1.012, 19.125], [-3.581, 3.187, 19.132], [-0.405, -0.464, 19.18], [-1.2, 3.531, 19.165], [-2.751, 5.424, 21.27], [-2.106, 1.282, 21.161], [-0.117, 3.781, 21.347], [-0.87, 7.936, 21.323], [-3.931, -1.249, 21.233], [-4.713, 3.001, 21.276]]}}, {"contact_face": "(10-11)", "contact_strains_percent": [0.4, -0.9], "area_angstrom2": 68.5, "formula": "Al32Ga69N73Y18", "electron_barrier_eV": 1.59, "hole_barrier_eV": 2.59, "interface_energy_J_per_m2": 1.36, "rough_electron_barrier_at_the_opposite_face_eV": 1.97, "k_mesh": [4, 4, 1], "largest_force_eV_per_angstrom": 0.129, "relaxation_settled": false, "thickest_mixed_layer_angstrom": 1.4, "contact_atoms": 47, "contact_atoms_over_3.6_angstrom_from_the_semiconductors": 32, "structure_from_the_learned_potential": {"lattice_angstrom": [[-1.573, 8.172, 0.0], [-7.864, -2.724, 0.0], [2.219, 1.597, 38.757]], "species": ["Ga", "Ga", "Ga", "Y", "Y", "Y", "Ga", "Ga", "Ga", "N", "Ga", "Ga", "Y", "Y", "Y", "N", "N", "N", "N", "N", "N", "N", "N", "Ga", "Ga", "Ga", "Ga", "Ga", "Ga", "Ga", "Ga", "N", "N", "N", "N", "N", "N", "N", "N", "Al", "Al", "Al", "Al", "Al", "Al", "Al", "Al", "N", "N", "N", "N", "N", "N", "N", "N", "Ga", "Ga", "Ga", "Ga", "Ga", "Ga", "Ga", "Ga", "N", "N", "N", "N", "N", "N", "N", "N", "Al", "Al", "Al", "Al", "Al", "Al", "Al", "Al", "N", "N", "N", "N", "N", "N", "N", "N", "Ga", "Ga", "Ga", "Ga", "Ga", "Ga", "Ga", "Ga", "N", "N", "N", "N", "N", "N", "N", "N", "Al", "Al", "Al", "Al", "Al", "Al", "Al", "Al", "N", "N", "N", "N", "N", "N", "N", "N", "Ga", "Ga", "Ga", "Ga", "Ga", "Ga", "Ga", "Ga", "Al", "Al", "N", "N", "Al", "N", "N", "N", "N", "Al", "N", "N", "Al", "Al", "Al", "Al", "N", "Ga", "Ga", "N", "N", "N", "N", "Ga", "Ga", "N", "Ga", "N", "N", "Ga", "Ga", "Ga", "Y", "Y", "Y", "Ga", "Ga", "Ga", "Ga", "Ga", "Ga", "Y", "Y", "Y", "Ga", "Ga", "Ga", "Ga", "Ga", "Ga", "Y", "Y", "Y", "Ga", "Ga", "Ga", "Ga", "Ga", "Ga", "Y", "Y", "Y", "Ga", "Ga", "Ga"], "cartesian_positions_angstrom": [[-7.781, 0.675, -15.85], [-5.579, 4.463, -15.705], [-1.711, -0.385, -15.293], [-2.456, 4.801, -15.184], [-6.504, -2.282, -15.194], [-4.591, 1.262, -14.943], [-7.313, 2.872, -14.776], [-1.526, 2.03, -14.667], [-5.195, 6.492, -14.17], [-6.042, 1.969, -13.489], [-9.021, 4.044, -13.235], [-3.135, 5.465, -12.423], [-5.81, 3.876, -12.283], [-7.627, 0.947, -12.276], [-1.601, 0.651, -12.052], [-1.512, 2.658, -10.671], [-7.811, 2.684, -10.7], [-6.338, 0.029, -10.575], [-6.288, 5.39, -10.55], [-3.103, 0.025, -10.534], [-4.735, 2.814, -10.507], [-3.161, 5.445, -10.47], [-0.084, 0.002, -10.479], [-4.73, -0.918, -10.056], [-7.906, 4.534, -9.94], [-3.185, 1.879, -9.884], [-1.55, 4.505, -9.912], [-6.226, 1.816, -9.811], [-7.814, -0.921, -9.779], [-4.734, 4.575, -9.72], [-3.174, 7.234, -9.721], [-4.725, -0.905, -7.969], [-7.875, 4.525, -7.941], [-1.564, 4.53, -7.945], [-3.144, 1.83, -7.917], [-6.285, 1.82, -7.883], [-7.86, -0.91, -7.862], [-3.153, 7.247, -7.824], [-4.712, 4.552, -7.818], [-6.315, 5.47, -7.341], [-3.178, 0.0, -7.335], [-7.862, 2.728, -7.331], [-6.268, -0.007, -7.325], [-9.426, 5.437, -7.305], [-1.573, 2.721, -7.316], [-4.712, 2.724, -7.294], [-3.128, 5.434, -7.275], [-6.288, 0.001, -5.435], [-7.867, 2.724, -5.44], [-3.154, 0.003, -5.439], [-4.719, 2.722, -5.418], [-6.301, 5.453, -5.441], [0.003, -0.001, -5.423], [-1.575, 2.726, -5.431], [-3.136, 5.442, -5.406], [-7.861, -0.906, -4.761], [-1.566, 4.537, -4.747], [-4.72, -0.908, -4.757], [-6.294, 1.814, -4.759], [-7.862, 4.539, -4.757], [-3.15, 7.269, -4.76], [-3.145, 1.814, -4.754], [-4.727, 4.544, -4.76], [-7.864, -0.908, -2.798], [-1.573, 4.54, -2.798], [-4.718, -0.908, -2.798], [-6.291, 1.816, -2.798], [-7.864, 4.54, -2.798], [-3.145, 7.264, -2.798], [-3.145, 1.816, -2.798], [-4.718, 4.54, -2.798], [-6.291, 0.0, -2.226], [-7.864, 2.724, -2.226], [-3.145, 0.0, -2.226], [-4.718, 2.724, -2.226], [-6.291, 5.448, -2.226], [0.0, 0.0, -2.226], [-1.573, 2.724, -2.226], [-3.145, 5.448, -2.226], [-6.291, 0.0, -0.334], [-7.864, 2.724, -0.334], [-3.145, 0.0, -0.334], [-4.718, 2.724, -0.334], [-6.291, 5.448, -0.334], [0.0, 0.0, -0.334], [-1.573, 2.724, -0.334], [-3.145, 5.448, -0.334], [-7.864, -0.908, 0.334], [-1.573, 4.54, 0.334], [-4.718, -0.908, 0.334], [-6.291, 1.816, 0.334], [-7.864, 4.54, 0.334], [-3.145, 7.264, 0.334], [-3.145, 1.816, 0.334], [-4.718, 4.54, 0.334], [-7.864, -0.908, 2.3], [-1.573, 4.54, 2.3], [-4.718, -0.908, 2.3], [-6.291, 1.816, 2.3], [-7.864, 4.54, 2.3], [-3.145, 7.264, 2.3], [-3.145, 1.816, 2.3], [-4.718, 4.54, 2.3], [-6.291, 0.0, 2.872], [-7.864, 2.724, 2.872], [-3.145, 0.0, 2.872], [-4.718, 2.724, 2.872], [-6.291, 5.448, 2.872], [0.0, 0.0, 2.872], [-1.573, 2.724, 2.872], [-3.145, 5.448, 2.872], [-6.302, 0.007, 4.769], [-7.863, 2.717, 4.775], [-3.142, 0.003, 4.773], [-4.721, 2.719, 4.77], [-6.291, 5.447, 4.778], [-0.007, 0.006, 4.77], [-1.571, 2.723, 4.78], [-3.142, 5.452, 4.77], [-7.862, -0.908, 5.44], [-1.574, 4.539, 5.43], [-4.726, -0.894, 5.4], [-6.289, 1.816, 5.437], [-7.878, 4.536, 5.406], [-3.143, 7.264, 5.429], [-3.147, 1.82, 5.425], [-4.707, 4.534, 5.412], [-4.711, 2.724, 7.979], [0.001, -0.005, 7.988], [-4.734, -0.888, 7.361], [-7.886, 4.534, 7.372], [-6.285, 0.002, 7.997], [-3.149, 1.82, 7.403], [-1.575, 4.539, 7.409], [-4.699, 4.531, 7.39], [-3.14, 7.264, 7.414], [-6.298, 5.455, 7.827], [-6.283, 1.814, 7.429], [-7.855, -0.912, 7.435], [-3.139, 5.452, 7.973], [-3.158, -0.002, 7.923], [-7.866, 2.726, 7.947], [-1.576, 2.722, 7.961], [-6.305, 5.462, 9.668], [-4.802, 4.612, 10.449], [-3.224, 7.313, 10.58], [-3.184, -0.014, 9.803], [-1.583, 2.715, 9.852], [-7.87, 2.735, 9.844], [-3.153, 5.469, 9.925], [-6.336, 1.855, 10.613], [-7.896, -0.888, 10.587], [-6.28, 0.002, 9.968], [-1.558, 4.534, 10.586], [0.004, -0.007, 9.955], [-4.719, 2.743, 9.944], [-7.769, 4.552, 10.484], [-4.682, -0.998, 10.525], [-3.139, 1.76, 10.568], [-3.686, 3.598, 12.996], [-1.426, 7.302, 13.01], [-5.768, 0.046, 13.036], [-6.288, 5.357, 12.587], [-0.587, 3.929, 12.934], [-2.176, 0.973, 12.878], [-3.862, 1.353, 14.919], [-1.821, 5.02, 14.921], [-5.871, -2.296, 14.921], [-4.471, 6.597, 15.448], [-6.626, 2.873, 15.473], [-0.806, 2.05, 15.473], [-3.468, 3.544, 16.01], [-5.524, -0.113, 16.043], [-1.324, 7.189, 16.016], [-1.299, -0.112, 17.659], [-7.054, 0.781, 17.688], [-4.984, 4.43, 17.657], [-6.017, -2.253, 18.222], [-3.913, 1.393, 18.196], [-1.808, 5.034, 18.183], [-0.792, 2.004, 18.715], [-6.538, 2.908, 18.728], [-2.866, -1.624, 18.72], [-8.022, 3.75, 20.443], [-4.387, -0.753, 20.402], [-2.304, 2.893, 20.372], [-4.899, 4.424, 20.902], [-1.198, -0.107, 20.916], [-7.052, 0.674, 20.888], [-6.034, -2.224, 21.469], [-3.834, 1.388, 21.47], [-1.841, 5.002, 21.461]]}, "structure_relaxed_in_r2scan": {"lattice_angstrom": [[-1.573, 8.172, 0.0], [-7.864, -2.724, 0.0], [2.026, 1.156, 38.761]], "species": ["Ga", "Ga", "Ga", "Y", "Y", "Y", "Ga", "Ga", "Ga", "N", "Ga", "Ga", "Y", "Y", "Y", "N", "N", "N", "N", "N", "N", "N", "N", "Ga", "Ga", "Ga", "Ga", "Ga", "Ga", "Ga", "Ga", "N", "N", "N", "N", "N", "N", "N", "N", "Al", "Al", "Al", "Al", "Al", "Al", "Al", "Al", "N", "N", "N", "N", "N", "N", "N", "N", "Ga", "Ga", "Ga", "Ga", "Ga", "Ga", "Ga", "Ga", "N", "N", "N", "N", "N", "N", "N", "N", "Al", "Al", "Al", "Al", "Al", "Al", "Al", "Al", "N", "N", "N", "N", "N", "N", "N", "N", "Ga", "Ga", "Ga", "Ga", "Ga", "Ga", "Ga", "Ga", "N", "N", "N", "N", "N", "N", "N", "N", "Al", "Al", "Al", "Al", "Al", "Al", "Al", "Al", "N", "N", "N", "N", "N", "N", "N", "N", "Ga", "Ga", "Ga", "Ga", "Ga", "Ga", "Ga", "Ga", "Al", "Al", "N", "N", "Al", "N", "N", "N", "N", "Al", "N", "N", "Al", "Al", "Al", "Al", "N", "Ga", "Ga", "N", "N", "N", "N", "Ga", "Ga", "N", "Ga", "N", "N", "Ga", "Ga", "Ga", "Y", "Y", "Y", "Ga", "Ga", "Ga", "Ga", "Ga", "Ga", "Y", "Y", "Y", "Ga", "Ga", "Ga", "Ga", "Ga", "Ga", "Y", "Y", "Y", "Ga", "Ga", "Ga", "Ga", "Ga", "Ga", "Y", "Y", "Y", "Ga", "Ga", "Ga"], "cartesian_positions_angstrom": [[-7.853, 0.678, -15.814], [-5.714, 4.472, -15.777], [-1.785, -0.362, -15.293], [-2.568, 4.819, -15.171], [-6.634, -2.242, -15.191], [-4.664, 1.312, -15.009], [-7.422, 2.904, -14.793], [-1.6, 2.06, -14.619], [-5.353, 6.537, -14.354], [-6.106, 2.018, -13.514], [-9.121, 4.047, -13.277], [-3.15, 5.331, -12.407], [-5.899, 3.9, -12.295], [-7.594, 0.91, -12.292], [-1.586, 0.634, -12.065], [-1.501, 2.661, -10.656], [-7.799, 2.686, -10.675], [-6.329, 0.033, -10.561], [-6.283, 5.395, -10.517], [-3.1, 0.018, -10.532], [-4.733, 2.815, -10.52], [-3.146, 5.438, -10.464], [-0.08, 0.003, -10.448], [-4.726, -0.914, -10.056], [-7.907, 4.537, -9.933], [-3.183, 1.878, -9.9], [-1.533, 4.508, -9.916], [-6.221, 1.824, -9.815], [-7.811, -0.922, -9.775], [-4.722, 4.57, -9.728], [-3.167, 7.227, -9.72], [-4.725, -0.905, -7.957], [-7.88, 4.524, -7.924], [-1.561, 4.534, -7.935], [-3.142, 1.833, -7.914], [-6.284, 1.82, -7.873], [-7.859, -0.907, -7.845], [-3.155, 7.248, -7.814], [-4.711, 4.551, -7.814], [-6.315, 5.467, -7.346], [-3.178, 0.002, -7.341], [-7.86, 2.727, -7.327], [-6.267, -0.006, -7.324], [-9.428, 5.439, -7.306], [-1.573, 2.724, -7.319], [-4.711, 2.725, -7.3], [-3.129, 5.434, -7.278], [-6.286, 0.001, -5.425], [-7.866, 2.722, -5.429], [-3.152, 0.004, -5.435], [-4.716, 2.722, -5.413], [-6.298, 5.453, -5.436], [0.001, -0.001, -5.415], [-1.576, 2.726, -5.426], [-3.136, 5.442, -5.4], [-7.861, -0.906, -4.766], [-1.566, 4.536, -4.751], [-4.719, -0.908, -4.762], [-6.292, 1.814, -4.763], [-7.861, 4.54, -4.762], [-3.15, 7.268, -4.765], [-3.145, 1.813, -4.758], [-4.726, 4.543, -4.765], [-7.864, -0.908, -2.798], [-1.573, 4.54, -2.798], [-4.718, -0.908, -2.798], [-6.291, 1.816, -2.798], [-7.864, 4.54, -2.798], [-3.145, 7.264, -2.798], [-3.145, 1.816, -2.798], [-4.718, 4.54, -2.798], [-6.291, 0.0, -2.226], [-7.864, 2.724, -2.226], [-3.145, 0.0, -2.226], [-4.718, 2.724, -2.226], [-6.291, 5.448, -2.226], [0.0, 0.0, -2.226], [-1.573, 2.724, -2.226], [-3.145, 5.448, -2.226], [-6.291, 0.0, -0.334], [-7.864, 2.724, -0.334], [-3.145, 0.0, -0.334], [-4.718, 2.724, -0.334], [-6.291, 5.448, -0.334], [0.0, 0.0, -0.334], [-1.573, 2.724, -0.334], [-3.145, 5.448, -0.334], [-7.864, -0.908, 0.334], [-1.573, 4.54, 0.334], [-4.718, -0.908, 0.334], [-6.291, 1.816, 0.334], [-7.864, 4.54, 0.334], [-3.145, 7.264, 0.334], [-3.145, 1.816, 0.334], [-4.718, 4.54, 0.334], [-7.864, -0.908, 2.3], [-1.573, 4.54, 2.3], [-4.718, -0.908, 2.3], [-6.291, 1.816, 2.3], [-7.864, 4.54, 2.3], [-3.145, 7.264, 2.3], [-3.145, 1.816, 2.3], [-4.718, 4.54, 2.3], [-6.291, 0.0, 2.872], [-7.864, 2.724, 2.872], [-3.145, 0.0, 2.872], [-4.718, 2.724, 2.872], [-6.291, 5.448, 2.872], [0.0, 0.0, 2.872], [-1.573, 2.724, 2.872], [-3.145, 5.448, 2.872], [-6.302, 0.013, 4.763], [-7.861, 2.718, 4.772], [-3.145, -0.0, 4.765], [-4.728, 2.721, 4.765], [-6.293, 5.445, 4.774], [-0.002, 0.006, 4.765], [-1.573, 2.723, 4.776], [-3.142, 5.449, 4.765], [-7.857, -0.907, 5.438], [-1.571, 4.543, 5.434], [-4.735, -0.896, 5.403], [-6.292, 1.818, 5.457], [-7.877, 4.531, 5.422], [-3.142, 7.264, 5.421], [-3.157, 1.82, 5.42], [-4.708, 4.533, 5.42], [-4.714, 2.733, 8.019], [-0.006, -0.0, 7.982], [-4.747, -0.895, 7.352], [-7.889, 4.52, 7.384], [-6.289, 0.012, 8.028], [-3.162, 1.825, 7.378], [-1.572, 4.549, 7.401], [-4.699, 4.537, 7.385], [-3.146, 7.265, 7.386], [-6.3, 5.451, 7.85], [-6.286, 1.825, 7.441], [-7.852, -0.907, 7.411], [-3.138, 5.459, 7.982], [-3.168, -0.004, 7.899], [-7.868, 2.717, 8.02], [-1.582, 2.721, 7.932], [-6.292, 5.464, 9.682], [-4.776, 4.636, 10.479], [-3.226, 7.345, 10.564], [-3.194, -0.037, 9.755], [-1.614, 2.686, 9.793], [-7.88, 2.718, 9.933], [-3.139, 5.491, 9.916], [-6.298, 1.877, 10.786], [-7.919, -0.858, 10.551], [-6.286, 0.021, 9.975], [-1.6, 4.459, 10.598], [-0.004, 0.02, 9.913], [-4.696, 2.764, 9.966], [-7.783, 4.585, 10.505], [-4.688, -0.98, 10.538], [-3.136, 1.718, 10.549], [-4.247, 3.07, 12.92], [-1.56, 6.728, 12.924], [-6.081, -0.172, 12.952], [-6.401, 5.291, 12.617], [-1.145, 3.24, 12.85], [-2.427, 0.608, 12.867], [-4.124, 0.926, 14.942], [-2.053, 4.531, 14.934], [-6.084, -2.752, 14.917], [-4.735, 6.174, 15.423], [-6.915, 2.445, 15.525], [-1.099, 1.62, 15.495], [-3.84, 3.181, 15.912], [-5.908, -0.499, 15.916], [-1.67, 6.802, 15.891], [-1.434, -0.607, 17.772], [-7.198, 0.282, 17.81], [-5.07, 3.903, 17.85], [-6.269, -2.695, 18.189], [-4.161, 0.954, 18.174], [-2.061, 4.588, 18.15], [-1.172, 1.651, 18.594], [-6.94, 2.555, 18.597], [-3.291, -1.957, 18.537], [-8.21, 3.293, 20.533], [-4.543, -1.261, 20.517], [-2.454, 2.404, 20.514], [-5.183, 3.977, 20.882], [-1.482, -0.516, 20.893], [-7.332, 0.278, 20.893], [-6.416, -2.587, 21.364], [-4.232, 1.015, 21.351], [-2.179, 4.64, 21.363]]}}], "notes_on_the_results": {"notes": ["the relaxation of cell 4 stopped before it had settled, so those values aren't a fully relaxed interface's", "the search could add or remove atoms at the chemical potentials given, as if from a reservoir, and the interface energy includes what that gained; had the two crystals been their only source, with pure elements left over or the alloy's proportions shifted, the same cells would give 1.75 J/m², or less if those elements reacted in turn"]}, "run_times": ["structure search with the learned potential PET-MAD, 4 runs (164 to 192 atoms): 482 to 817 s each on 16 vCPUs (Intel Xeon).", "r²SCAN relaxation in our DFT code, 4 runs (164 to 192 atoms): 182 to 780 s each on 16 vCPUs (AMD EPYC).", "r²SCAN single point in our DFT code (164 atoms): 700 s on 16 vCPUs (AMD EPYC).", "r²SCAN single point in our DFT code, 3 runs (167 to 192 atoms): 155 to 232 s each on 16 vCPUs (AMD EPYC)."]}